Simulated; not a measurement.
{"formula": "Zr3Ti", "space_group": "P6_3/mmc", "property": "plasma frequency and Fermi velocity", "method": {"name": "r²SCAN", "program": "The DFT code and BoltzTraP2 26.3.1", "known_error": "In our tests on 28 metals, its plasma frequencies missed the measured ones by 13% in the median and were mostly too high, most of all in the magnets Fe and FeSn, at 1.7 and 2.6 times the measured."}, "notes": ["BoltzTraP2 interpolated the bands from 672 irreducible k-points. The sums over the Fermi surface are at 300 K, without spin–orbit coupling. The plasma frequency is Drude's, unscreened. All electrons are taken to have one mean free path λ, which isn't calculated. Correlations that make electrons heavier are left out."], "structure": {"cell": {"a": 6.351, "c": 5.024}, "sites": [["Zr", "6h", 0.8295, 0.659, 0.25], ["Ti", "2c", "1/3", "2/3", 0.25]], "relaxed_in": "r²SCAN", "starting_structure": "a calculated one from the Open Quantum Materials Database"}, "values": {"plasma_frequency_eV": 3.73, "rms_fermi_velocity_1e5_m_per_s": 3.9, "resistivity_times_mean_free_path_1e-16_ohm_m2": 14.9, "lowest_plasma_frequency_eV": 3.68, "highest_plasma_frequency_eV": 3.84, "resistivity_times_mean_free_path_along_best_axis_1e-16_ohm_m2": 12.5, "resistivity_times_mean_free_path_along_worst_axis_1e-16_ohm_m2": 16.5}, "ground_state": {"method": "r²SCAN", "program": "dft", "energy_above_hull_meV_per_atom": 43, "magnetic_order": "none"}, "notes_on_the_results": {"notes": ["The plasma frequency is 3.68 eV in the ab plane and 3.84 along c, with a root mean square of 3.73. On their own k-mesh, these sums have 0.77 states per eV and atom at the Fermi level.", "The resistivity times λ is 16.5 × 10⁻¹⁶ Ω m² in the ab plane and 12.5 along c, with a harmonic mean of 14.9."]}, "run_times": {"this_property": ["r²SCAN single point with band energies, 2 runs (8 atoms, 288 k-points): 11 s (bands at 50 k-points) and 15 s (bands at 112 k-points) on 4 vCPUs (AMD EPYC).", "r²SCAN single point with band energies, 5 runs (8 atoms, 288 k-points): from 10 s (bands at 270 k-points) to 16 s (bands at 672 k-points) on 16 vCPUs (AMD EPYC), summing to 64 s.", "BoltzTraP2, band interpolation and Boltzmann transport, 4 runs (8 atoms, 11 bands): from 4 s (50 irreducible k-points) to 10 s (672 irreducible k-points) on 4 vCPUs (AMD EPYC), summing to 25 s.", "Together these used 20 vCPU-minutes."]}}